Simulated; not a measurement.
{"formula": "Ba3CuRu2O9", "space_group": "P2_1/m", "property": "magnetic ordering temperature, exchange couplings and magnons", "method": {"name": "r²SCAN linear response, with a classical Monte Carlo", "program": "The DFT code and UppASD 6.0.2"}, "notes": ["These values belong to the calculated collinear order, which may well not be the real one, and another order would have others.", "The spins are turned slightly, with all the electrons free to relax, and the energy is mapped on E = −Σ J e·e over pairs of unit vectors, so a positive J favours parallel spins.", "The model leaves out anisotropy, which can hold a collinear order against a small gain.", "The Curie–Weiss temperature is much rougher than an ordering temperature, and can have the wrong sign where couplings compete.", "A coupling's neighbours are the number of such pairs that an atom of its first site has, on average.", "An element's sites are numbered as they come in the structure.", "The remaining notes are on the crystal's structure and ground state.", "r²SCAN can choose the wrong magnetic order, or give one to a crystal that really has none."], "caution": "The crystal's structure or ground state is in some doubt; see the notes after the results.", "values": {"neel_temperature_K": null, "mean_field_temperature_K": 277, "curie_weiss_temperature_K": -203, "model_keeps_the_order": false, "magnon_bandwidth_meV": null, "mean_spins_with_what_they_induce_μB": {"Cu": 0.83, "Ru": 2.76}, "chief_couplings": [{"pair": "Ru–Ru", "distance_Å": 2.74, "neighbours": 1, "spins": "opposed", "J_meV": -30.4}, {"pair": "Ru–Ru", "distance_Å": 5.28, "neighbours": 1, "spins": "opposed", "J_meV": -8.1}, {"pair": "Ru–Ru", "distance_Å": 5.56, "neighbours": 1, "spins": "parallel", "J_meV": -4.1}, {"pair": "Ru–Ru", "distance_Å": 5.67, "neighbours": 1, "spins": "opposed", "J_meV": -4.4}, {"pair": "Cu–Ru", "distance_Å": 3.83, "neighbours": 2, "spins": "opposed", "J_meV": -18.9}, {"pair": "Cu–Ru", "distance_Å": 3.91, "neighbours": 2, "spins": "parallel", "J_meV": 11.9}]}, "structure": {"cell": {"a": 5.652, "b": 14.194, "c": 5.85, "beta": 118.83}, "sites": [["Ba", "2e", 0.0319, 0.25, 0.0428], ["Ba", "4f", 0.3123, 0.5917, 0.6422], ["Cu", "2a", 0, 0, 0], ["Ru", "4f", 0.3643, 0.1534, 0.709], ["O", "2e", 0.0639, 0.25, 0.5674], ["O", "2e", 0.5095, 0.25, 0.0089], ["O", "2e", 0.5131, 0.25, 0.5584], ["O", "4f", 0.2001, 0.0782, 0.8648], ["O", "4f", 0.2123, 0.0837, 0.3982], ["O", "4f", 0.2919, 0.5921, 0.1296]], "relaxed_in": "r²SCAN", "starting_structure": "a calculated one from the Materials Project"}, "ground_state": {"method": "r²SCAN", "program": "dft", "energy_above_hull_meV_per_atom": 0, "magnetic_order": "antiferromagnetic", "kind_of_order_is_decided_in_this_method": false}, "notes_on_the_results": {"notes": ["In this calculation it is an insulator. The moments on O5 (0.27 μB), O6 (0.15 μB) and O4 (0.29 μB) count as induced, and not as spins. Induced moments are by Hirshfeld's partitioning.", "All of one atom's couplings add up to: Cu +64.3, Ru +75.0 meV. In such a sum each counts as positive where it favours this order. The model fades them out between 7 and 14 Å, and each sum is of the faded ones, though the chief couplings are given whole. In the model, parallel spins lie 57 meV per spin above this order, with the structure held.", "Cooling periodic samples in UppASD finds nothing that counts as another order, but minimising the model's energy in our own scripts finds a coplanar state, such as a spiral, 0.04 meV per spin below this order. That gain is 0.1% of that state's energy. In that state the Ru–Ru pairs at 5.56 Å that are parallel in this order have a mean cosine of +0.25, and the Ru–Ru pairs at 5.67 Å that are opposed in this order have a mean cosine of −0.38.", "In a classical Monte Carlo (UppASD) a sample that wasn't shaped for the lower state orders at 119 K, against 277 K in mean field. Since that state isn't the collinear order that was calculated, only the mean-field figure, which is nearly the same for both, is given as a value. In one direction the order has next to no stiffness, so the Monte Carlo's figure depends much on the shape of the sample that was simulated, and isn't given as a value.", "The response is on a k-mesh of 24 points, with a smearing of 0.05 eV.", "With the same couplings, quantum spins that all had one S would have mean-field and Curie–Weiss temperatures (S + 1)/S times as large as these classical ones. But the model's moments differ in size, and if the real spins do too, no such factor holds.", "On Cu, r²SCAN's magnons are probably too high, as Sr₂CuO₂Cl₂'s are by nearly half.", "The remaining notes are on the crystal's structure and ground state.", "The crystal's relaxation began in space group Cmcm with 30 atoms in the primitive cell, and didn't keep that symmetry.", "The magnetic order is undecided, since the lowest states are too close to rank with confidence.", "Without a U, the gap in r²SCAN of a compound with moments on an open d shell can be several times too narrow.", "The ground state leaves out spin–orbit coupling, which is strong on Ru, and can change or remove the moments, and with them the order and any gap."]}, "run_times": {"this_property": ["r²SCAN single point (60 atoms, 20 k-points, spin-polarised, light settings): 21 s on 16 vCPUs (AMD EPYC).", "r²SCAN single point with exchange couplings (60 atoms, 24 k-points, spin-polarised): 18 min on 16 vCPUs (Intel Xeon).", "UppASD, classical Heisenberg Monte Carlo temperature scan with the model's ground state and spin waves (12 spins and 996 couplings per cell, supercells of some thousands of spins): 3.7 min on 2 vCPUs (AMD EPYC).", "Together these used 4.9 vCPU-hours."]}}